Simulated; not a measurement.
{"formula": "Sr2MgPt4Ge3", "space_group": "P-4m2", "property": "relaxed structure and formation energy", "method": {"name": "r²SCAN", "program": "our DFT code", "known_error": "On alloys and other crystals with few anions or none in our tests, it missed measured formation enthalpies by 0.05 eV per atom and volumes by 1.5% on average. Its competing phases and elements may have used any of our builds. Put on one zero, their energies agreed within 0.13 meV per atom in nine of ten, but about one magnetic run in fifty ended in another state."}, "notes": ["A learned potential took the relaxation's first steps, and DFT finished it. No distortion of lower symmetry was looked for, except any that an order of spins or orbitals brings, so the crystal may be unstable against one.", "The values with spin–orbit coupling rest on a further run, with no atom moved. All the others leave it out. In our tests on six compounds, our DFT code and VASP differed by 0.01 eV per atom on average in the coupling's effect on the formation energy.", "The hull is built from a list of measured and predicted phases of these elements, in the same method. Most of those were relaxed by a learned potential and then loosely by DFT, which in a few left the potential's cell as it was.", "In our tests the cohesive energies of 22 transition metals missed by 0.4 eV per atom on average, and a compound carries its elements' errors in proportion.", "The states at the Fermi level are averaged over about 0.1 eV.", "A label such as Pt1 counts that element's sites, in the structure's order.", "The formation energy is relative to fcc Sr (ferromagnetic in r²SCAN, unlike the real metal; the moments lower that metal by about 8 meV per Sr atom), hcp Mg, fcc Pt and diamond Ge.", "Our list of phases has no other structure of this formula, so none was compared."], "structure": {"cell": {"a": 4.369, "c": 10.451}, "sites": [["Sr", "2g", 0, 0.5, 0.2546], ["Mg", "1a", 0, 0, 0], ["Pt", "1c", 0.5, 0.5, 0.5], ["Pt", "1d", 0, 0, 0.5], ["Pt", "2g", 0, 0.5, 0.8635], ["Ge", "1b", 0.5, 0.5, 0], ["Ge", "2g", 0, 0.5, 0.6244]], "relaxed_in": "r²SCAN", "before_relaxation": {"source": "a calculated one from the Alexandria database", "space_group": "P-4m2", "cell": {"a": 4.42, "c": 10.494}, "sites": [["Sr", "2g", 0, 0.5, 0.2548], ["Mg", "1a", 0, 0, 0], ["Pt", "1c", 0.5, 0.5, 0.5], ["Pt", "1d", 0, 0, 0.5], ["Pt", "2g", 0, 0.5, 0.8635], ["Ge", "1b", 0.5, 0.5, 0], ["Ge", "2g", 0, 0.5, 0.6234]]}}, "values": {"formation_energy_eV_per_atom": -0.872, "energy_above_hull_meV_per_atom": 39, "cohesive_energy_eV_per_atom": 4.84, "band_gap_eV": 0.0, "states_at_fermi_level_per_eV_per_atom": 0.53, "unenhanced_sommerfeld_coefficient_mJ_per_K2_per_mol_of_atoms": 1.26, "density_g_per_cm3": 9.97, "volume_Å3_per_atom": 19.95, "magnetic_order": "none", "formation_energy_with_spin_orbit_eV_per_atom": -0.846, "band_gap_with_spin_orbit_eV": 0.0, "states_at_fermi_level_with_spin_orbit_per_eV_per_atom": 0.51, "dimensions_of_bonding": 3, "is_polar": false, "nearest_neighbours_Å": {"Pt–Ge": 2.5, "Mg–Pt": 2.61, "Sr–Pt": 3.33}, "neighbours": {"Sr": "8 Pt (4 at 3.33 and 4 at 3.37 Å), 6 Ge (4 at 3.34 and 2 at 3.44 Å) and 2 Mg at 3.44 Å [1 more Ge at 3.87 Å]", "Mg": "4 Pt at 2.61 Å, 4 Ge at 3.09 Å and 4 Sr at 3.44 Å [distorted cuboctahedron]", "Pt1 and Pt2": "4 Ge at 2.54 Å, 4 Pt at 3.09 Å and 4 Sr at 3.37 Å", "Pt3": "3 Ge (1 at 2.50 and 2 at 2.61 Å), 2 Mg at 2.61 Å and 4 Sr at 3.33 Å", "Ge1": "4 Pt at 2.61 Å, 4 Mg at 3.09 Å and 4 Sr at 3.44 Å [distorted cuboctahedron]", "Ge2": "5 Pt (1 at 2.50 and 4 at 2.54 Å) and 4 Sr at 3.34 Å [1 more Sr at 3.87 Å]"}, "lowest_mixture_of_other_formulas": [{"formula": "SrPt2Ge2", "space_group": "P2_1/c", "share_of_atoms": 0.5, "formation_energy_eV_per_atom": -0.858, "structure_is_by_analogy": true}, {"formula": "SrPtGe", "space_group": "P2_13", "share_of_atoms": 0.3, "formation_energy_eV_per_atom": -0.996, "structure_is_from": "the Materials Project"}, {"formula": "MgPt", "space_group": "P4/mmm", "share_of_atoms": 0.2, "formation_energy_eV_per_atom": -0.912, "structure_is_by_analogy": true}], "energy_above_that_mixture_meV_per_atom": 39}, "notes_on_the_results": {"notes": ["No lower state came from starting with parallel or opposed spins."]}, "run_times": {"relaxation_and_ground_state": ["The learned potential PET-MAD, first guess at the structure, which DFT may not use (10 atoms): 9 s on 4 vCPUs (AMD EPYC).", "Our DFT code, r²SCAN single point, 9 runs (10 atoms): from 13 s (192 k-points, light settings) to 30 s (192 k-points, spin-polarised, light settings) on 4 vCPUs (AMD EPYC), summing to 3.1 min.", "Our DFT code, r²SCAN single point, 3 runs (20 atoms, spin-polarised, light settings): from 21 s (98 k-points) to 53 s (128 k-points) on 16 vCPUs (AMD EPYC), summing to 1.7 min.", "Our DFT code, r²SCAN relaxation (10 atoms, 196 k-points, 4 steps): 15 s on 16 vCPUs (AMD EPYC).", "Our DFT code, r²SCAN single point with band energies (10 atoms, 256 k-points, bands at 115 k-points): 17 s on 16 vCPUs (AMD EPYC).", "Our DFT code, r²SCAN single point with density of states (10 atoms, 147 k-points, 1,176-point k-mesh for the density of states): 17 s on 16 vCPUs (AMD EPYC).", "Our DFT code, r²SCAN+SOC single point with density of states (10 atoms, 147 k-points, 1,176-point k-mesh for the density of states): 38 s on 16 vCPUs (AMD EPYC).", "Together these used 63 vCPU-minutes."]}}